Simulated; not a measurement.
{"formula": "TlCr5Se8", "space_group": "C2/m", "property": "orbital make-up of the electronic states", "method": {"name": "r²SCAN, with Löwdin's projections of the states", "program": "our DFT code", "known_error": "In our tests on 61 crystals, our DFT code and VASP agreed within 0.05 eV on a centre and 1 point on a share nine times in ten, but another choice of orbitals often changes a share by 10 to 60% of itself, and typically moves a centre by 0.1 eV, or by 0.3 for an early metal's d and 0.7 for a metal's p."}, "notes": ["Our DFT code projects the states on free atoms' orbitals, made orthogonal by Löwdin's method, and our own script averages over energy, so counts and shares are approximate.", "A shell's centre is the mean energy of the middle 80% of its filled states, over all its element's atoms, and its marks are the means around their 10% and 90% points. Its count includes its share of the bonds, so a formally empty shell has one too.", "Energies are from the valence-band top, and states are counted down to −17 eV. A shell may have gaps between its marks, so its centre is a mean and needn't be a level. Weight in a distant band can pull a mark far out, and the centre too.", "The shares of the highest filled and the lowest empty state are means over any states that are degenerate with them. Those within 0.3 eV can differ, since a flatter band nearby can outweigh that state.", "The rest of the states lies in shells that aren't named, such as most elements' outer s, or in no orbital, as between the atoms. Most metals' empty p shells aren't projected on, so their neighbours' counts and shares take in part of that weight.", "These states are calculated without spin–orbit coupling, which would split Se 4p and Tl 6p.", "The remaining notes are on the crystal's structure and ground state.", "r²SCAN can choose the wrong magnetic order, or give one to a crystal that really has none."], "caution": "The crystal's structure or ground state is in some doubt; see the notes after the results.", "structure": {"cell": {"a": 18.949, "b": 3.665, "c": 9.089, "beta": 105.32}, "sites": [["Tl", "2a", 0, 0, 0], ["Cr", "2d", 0, 0.5, 0.5], ["Cr", "4i", 0.1578, 0, 0.4743], ["Cr", "4i", 0.2044, 0, 0.8343], ["Se", "4i", 0.0761, 0, 0.6515], ["Se", "4i", 0.2619, 0, 0.3441], ["Se", "4i", 0.3299, 0, 0.0109], ["Se", "4i", 0.4164, 0, 0.6775]], "relaxed_in": "r²SCAN", "starting_structure": "a measured one from the Crystallography Open Database"}, "values": {"filled_shells": {"Tl 6s": {"electrons_per_atom": 1.9, "centre_eV": -5.41, "lower_mark_eV": -6.6, "upper_mark_eV": -2.7}, "Tl 6p": {"electrons_per_atom": 0.8, "centre_eV": null, "lower_mark_eV": null, "upper_mark_eV": -1.3}, "Cr 3d": {"electrons_per_atom": 4.7, "centre_eV": -2.36, "lower_mark_eV": -4.9, "upper_mark_eV": -1.1}, "Se 4p": {"electrons_per_atom": 4.6, "centre_eV": -3.05, "lower_mark_eV": -5.1, "upper_mark_eV": -1.1}}, "shares_within_0.3_eV_of_the_valence_band_top_percent": {"Se 4p": 77, "Cr 3d": 19, "Tl 6p": 1, "the rest": 3}, "shares_within_0.3_eV_of_the_conduction_band_bottom_percent": {"Cr 3d": 57, "Se 4p": 27, "Tl 6p": 7, "the rest": 8}, "shares_of_the_highest_filled_state_percent": {"Se 4p": 69, "Cr 3d": 28, "the rest": 3}, "shares_of_the_lowest_empty_state_percent": {"Cr 3d": 56, "Se 4p": 17, "Tl 6p": 16, "the rest": 11}, "other_spins_edge_below_the_valence_band_top_eV": 0.31, "other_spins_edge_above_the_conduction_band_bottom_eV": 0.62, "top_and_bottom_have_opposite_spins": false}, "ground_state": {"method": "r²SCAN", "program": "our DFT code", "energy_above_hull_meV_per_atom": 0, "magnetic_order": "ferromagnetic"}, "notes_on_the_results": {"notes": ["Part of Tl 6p lies far down, among the s bands, which pull its lower mark down to −13.1 eV, and can pull its centre too, which comes out at −4.96 eV, so neither is given as a value.", "The remaining notes are on the crystal's structure and ground state.", "The gap depends on the magnetic order: on the k-points of the final runs in r²SCAN, an order with opposed spins at +3.5 meV per Cr has a gap about 0.4 eV wider than the given order's.", "Without a U, the gap in r²SCAN of a compound with moments on an open d shell can be several times too narrow."]}, "run_times": {"this_property": ["Our DFT code, r²SCAN single point with density of states (14 atoms, 256 k-points, 1,792-point k-mesh for the density of states, spin-polarised): 4.0 min on 16 vCPUs (AMD EPYC)."]}}